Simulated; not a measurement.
{"formula": "C15H18N4", "space_group": "P-1", "property": "electric field gradients and quadrupole couplings", "method": {"name": "r²SCAN+rVV10", "program": "dft", "known_error": "In our tests on 74 crystals, 83 quadrupole couplings of various elements lay typically 10% from the measured ones, and within 25% four times in five, though small ones can be far off."}, "notes": ["The gradients are for atoms at rest. Vzz is the tensor's principal value of largest size. A coupling is the size of eQVzz/h, for the isotope's tabulated quadrupole moment Q (Stone, IAEA, INDC(NDS)-0833, 2021). A site's number counts its element's sites in the structure's order.", "Our tests had no ²H, and no ¹⁴N in a molecule. Where water or a CH₃, NH₃ or NH₄ group turns, a measured coupling is an average, and can be far smaller.", "The remaining notes are on the crystal's structure and ground state.", "In a crystal of molecules, the gap in r²SCAN+rVV10 was typically 35 to 45% narrower than by G₀W₀ in our tests."], "caution": "Some of these results are doubtful; see the notes after them.", "values": {"sites": {"C1": {"Vzz_1e21_V_per_m2": -0.4, "asymmetry": 0.12}, "C2": {"Vzz_1e21_V_per_m2": -0.45, "asymmetry": 0.93}, "C3": {"Vzz_1e21_V_per_m2": -0.42, "asymmetry": 0.9}, "C4": {"Vzz_1e21_V_per_m2": 0.68, "asymmetry": 0.39}, "C5": {"Vzz_1e21_V_per_m2": 1.17, "asymmetry": 0.14}, "C6": {"Vzz_1e21_V_per_m2": 0.33, "asymmetry": 0.45}, "C7": {"Vzz_1e21_V_per_m2": -3.33, "asymmetry": 0.1}, "C8": {"Vzz_1e21_V_per_m2": 2.11, "asymmetry": 0.25}, "C9": {"Vzz_1e21_V_per_m2": 2.84, "asymmetry": 0.24}, "C10": {"Vzz_1e21_V_per_m2": -2.36, "asymmetry": 0.02}, "C11": {"Vzz_1e21_V_per_m2": 2.89, "asymmetry": 0.28}, "C12": {"Vzz_1e21_V_per_m2": 1.9, "asymmetry": 0.76}, "C13": {"Vzz_1e21_V_per_m2": 3.46, "asymmetry": 0.08}, "C14": {"Vzz_1e21_V_per_m2": 3.01, "asymmetry": 0.26}, "C15": {"Vzz_1e21_V_per_m2": 3.09, "asymmetry": 0.1}, "H1": {"Vzz_1e21_V_per_m2": 2.74, "asymmetry": 0.01, "isotope": "2H", "quadrupole_coupling_size_MHz": 0.19, "highest_NQR_line_MHz": 0.143}, "H2": {"Vzz_1e21_V_per_m2": 2.71, "asymmetry": 0.03, "isotope": "2H", "quadrupole_coupling_size_MHz": 0.187, "highest_NQR_line_MHz": 0.142}, "H3": {"Vzz_1e21_V_per_m2": 2.63, "asymmetry": 0.04, "isotope": "2H", "quadrupole_coupling_size_MHz": 0.182, "highest_NQR_line_MHz": 0.138}, "H4": {"Vzz_1e21_V_per_m2": 2.8, "asymmetry": 0.03, "isotope": "2H", "quadrupole_coupling_size_MHz": 0.193, "highest_NQR_line_MHz": 0.146}, "H5": {"Vzz_1e21_V_per_m2": 2.68, "asymmetry": 0.03, "isotope": "2H", "quadrupole_coupling_size_MHz": 0.185, "highest_NQR_line_MHz": 0.14}, "H6": {"Vzz_1e21_V_per_m2": 2.73, "asymmetry": 0.03, "isotope": "2H", "quadrupole_coupling_size_MHz": 0.189, "highest_NQR_line_MHz": 0.143}, "H7": {"Vzz_1e21_V_per_m2": 2.71, "asymmetry": 0.03, "isotope": "2H", "quadrupole_coupling_size_MHz": 0.187, "highest_NQR_line_MHz": 0.142}, "H8": {"Vzz_1e21_V_per_m2": 2.71, "asymmetry": 0.03, "isotope": "2H", "quadrupole_coupling_size_MHz": 0.187, "highest_NQR_line_MHz": 0.142}, "H9": {"Vzz_1e21_V_per_m2": 2.76, "asymmetry": 0.02, "isotope": "2H", "quadrupole_coupling_size_MHz": 0.191, "highest_NQR_line_MHz": 0.144}, "H10": {"Vzz_1e21_V_per_m2": 2.78, "asymmetry": 0.02, "isotope": "2H", "quadrupole_coupling_size_MHz": 0.192, "highest_NQR_line_MHz": 0.145}, "H11": {"Vzz_1e21_V_per_m2": 2.69, "asymmetry": 0.03, "isotope": "2H", "quadrupole_coupling_size_MHz": 0.186, "highest_NQR_line_MHz": 0.141}, "H12": {"Vzz_1e21_V_per_m2": 2.86, "asymmetry": 0.08, "isotope": "2H", "quadrupole_coupling_size_MHz": 0.198, "highest_NQR_line_MHz": 0.152}, "H13": {"Vzz_1e21_V_per_m2": 2.67, "asymmetry": 0.04, "isotope": "2H", "quadrupole_coupling_size_MHz": 0.185, "highest_NQR_line_MHz": 0.14}, "H14": {"Vzz_1e21_V_per_m2": 2.75, "asymmetry": 0.03, "isotope": "2H", "quadrupole_coupling_size_MHz": 0.19, "highest_NQR_line_MHz": 0.144}, "H15": {"Vzz_1e21_V_per_m2": 2.86, "asymmetry": 0.06, "isotope": "2H", "quadrupole_coupling_size_MHz": 0.197, "highest_NQR_line_MHz": 0.151}, "H16": {"Vzz_1e21_V_per_m2": 2.86, "asymmetry": 0.05, "isotope": "2H", "quadrupole_coupling_size_MHz": 0.198, "highest_NQR_line_MHz": 0.151}, "H17": {"Vzz_1e21_V_per_m2": 2.91, "asymmetry": 0.04, "isotope": "2H", "quadrupole_coupling_size_MHz": 0.201, "highest_NQR_line_MHz": 0.153}, "H18": {"Vzz_1e21_V_per_m2": 2.9, "asymmetry": 0.05, "isotope": "2H", "quadrupole_coupling_size_MHz": 0.201, "highest_NQR_line_MHz": 0.153}, "N1": {"Vzz_1e21_V_per_m2": -8.42, "asymmetry": 0.99, "isotope": "14N", "quadrupole_coupling_size_MHz": 4.16, "highest_NQR_line_MHz": 4.15}, "N2": {"Vzz_1e21_V_per_m2": -4.36, "asymmetry": 0.78, "Vzz_axis": "at 90° to its shortest bond (to N)", "isotope": "14N", "quadrupole_coupling_size_MHz": 2.16, "highest_NQR_line_MHz": 2.04}, "N3": {"Vzz_1e21_V_per_m2": -10.0, "asymmetry": 0.28, "Vzz_axis": "at 56° to its shortest bond (to N)", "isotope": "14N", "quadrupole_coupling_size_MHz": 4.96, "highest_NQR_line_MHz": 4.07}, "N4": {"Vzz_1e21_V_per_m2": -8.51, "asymmetry": 0.53, "Vzz_axis": "at 42° to its shortest bond (to C)", "isotope": "14N", "quadrupole_coupling_size_MHz": 4.21, "highest_NQR_line_MHz": 3.71}}}, "structure": {"cell": {"a": 8.07, "b": 9.413, "c": 9.306, "alpha": 81.61, "beta": 64.45, "gamma": 84.4}, "sites": [["C", "2i", 0.0117, 0.0144, 0.2852], ["C", "2i", 0.0341, 0.0985, 0.7922], ["C", "2i", 0.0936, 0.1469, 0.1686], ["C", "2i", 0.1105, 0.2319, 0.6755], ["C", "2i", 0.1477, 0.3484, 0.754], ["C", "2i", 0.1526, 0.2564, 0.241], ["C", "2i", 0.2285, 0.4783, 0.6412], ["C", "2i", 0.2596, 0.5052, 0.4842], ["C", "2i", 0.3351, 0.6359, 0.387], ["C", "2i", 0.3524, 0.7116, 0.617], ["C", "2i", 0.3657, 0.6616, 0.2249], ["C", "2i", 0.3804, 0.7441, 0.4541], ["C", "2i", 0.4363, 0.7894, 0.135], ["C", "2i", 0.4501, 0.8741, 0.3619], ["C", "2i", 0.4774, 0.8962, 0.2038], ["H", "2i", -0.0053, 0.197, 0.1229], ["H", "2i", 0.0125, 0.2738, 0.6255], ["H", "2i", 0.0205, 0.3816, 0.8531], ["H", "2i", 0.0373, 0.2905, 0.3482], ["H", "2i", 0.0897, 0.871, 0.1042], ["H", "2i", 0.1126, 0.9543, 0.6123], ["H", "2i", 0.1085, 0.9671, 0.3346], ["H", "2i", 0.1338, 0.0523, 0.839], ["H", "2i", 0.2123, 0.1129, 0.0637], ["H", "2i", 0.2049, 0.352, 0.1553], ["H", "2i", 0.2372, 0.2022, 0.5741], ["H", "2i", 0.2252, 0.4248, 0.4303], ["H", "2i", 0.2401, 0.3067, 0.8102], ["H", "2i", 0.261, 0.2108, 0.2769], ["H", "2i", 0.3333, 0.5802, 0.1706], ["H", "2i", 0.4584, 0.8048, 0.0107], ["H", "2i", 0.4827, 0.9572, 0.4134], ["H", "2i", 0.4682, 0.003, 0.8663], ["N", "2i", 0.2685, 0.5795, 0.851], ["N", "2i", 0.2783, 0.5852, 0.7013], ["N", "2i", 0.3354, 0.6984, 0.8536], ["N", "2i", 0.3885, 0.7829, 0.7129]], "relaxed_in": "r²SCAN+rVV10", "starting_structure": "a measured one from the Crystallography Open Database"}, "ground_state": {"method": "r²SCAN+rVV10", "program": "dft", "energy_above_hull_meV_per_atom": 173, "magnetic_order": "none"}, "notes_on_the_results": {"notes": ["By Löwdin's projections, N1's p orbital along the axis of Vzz holds 1.46 electrons, and the two across it 1.07 each on average; N3's p orbital along the axis of Vzz holds 1.49 electrons, and the two across it 1.04 each on average; N4's p orbital along the axis of Vzz holds 1.55 electrons, and the two across it 1.12 each on average. These counts move charge from anions to cations, so they compare only between sites with like neighbours, and to about 0.03 electron. In our tests such counts followed large changes of a gradient, but not always those of about 10%.", "Where the asymmetry is near 1, Vzz's sign and axis say little."]}, "run_times": {"this_property": ["r²SCAN+rVV10 single point with electric field gradients (74 atoms, 60 k-points): 45 s on 16 vCPUs (Intel Xeon).", "r²SCAN+rVV10 single point (74 atoms, 60 k-points): 57 s on 16 vCPUs (Intel Xeon).", "Together these used 27 vCPU-minutes."]}}